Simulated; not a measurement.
{"formula": "LaScIr", "space_group": "P4/nmm", "property": "optical response and colour of a metal", "method": {"name": "r²SCAN", "program": "dft", "known_error": "In our tests on 21 metals, its reflectance near 633 nm missed the measured one by 4 percentage points in the median, but by 19 to 28 in copper, TiN and AuAl₂, and in an earlier test by 38 in VN."}, "notes": ["The spectrum is that of independent particles, without local fields or spin–orbit coupling. The free electrons' damping isn't calculated, but taken as 0.1 eV. The transitions between bands are smeared by 0.1 eV, and their lifetimes, which would smooth peaks and dips, are left out.", "A reflectance is a flat surface's at normal incidence, and the colour is that of its mirror reflection in daylight. They and ε are means over polarisations. The film is free-standing and has that mean ε, and the sunlight is AM1.5G. The sphere is far smaller than the wavelength, and a value for a range is a mean over photon energy. The dip is the lowest clear local minimum from 390 to 750 nm, and its place is only rough.", "r²SCAN misplaces the f levels of La, so the transitions from or to them are unreliable.", "The lowest plasmon is taken as the first energy at which ε₁ rises through zero with an ε₂ under 2, or under 5 if that zero is sharp. The strongest peak of energy loss can lie far higher. Over 8 eV ε₁ often grazes zero, so the plasmon can be many eV wide, and another zero could have counted. Its energy hasn't been tested against measurement."], "caution": "The crystal's structure or ground state is in some doubt; see the notes after the results.", "structure": {"origin_choice": 2, "cell": {"a": 4.625, "c": 6.686}, "sites": [["La", "2c", 0.25, 0.25, 0.3733], ["Sc", "2a", 0.75, 0.25, 0], ["Ir", "2c", 0.25, 0.25, 0.7767]], "relaxed_in": "r²SCAN", "starting_structure": "a calculated one from the Alexandria database"}, "values": {"unscreened_plasma_energy_of_free_electrons_eV": 4.28, "least_unscreened_plasma_energy_over_polarisations_eV": 3.81, "polarisation_of_plasmon_and_onset": "along c", "lowest_plasmon_eV": 12.22, "interband_onset_eV": null, "reflectance_percent": {"450 nm": 44, "550 nm": 38, "633 nm": 48, "650 nm": 49}, "permittivity_at_633_nm": {"ε1": 0.71, "ε2": 15}, "dip_in_reflectance": {"wavelength_nm": 550, "reflectance_percent": 37}, "interband_ε2": {"0.5 eV": 51, "0.75 eV": 30, "1 eV": 18, "1.25 eV": 17, "1.5 eV": 15, "2 eV": 14, "3 eV": 15, "5 eV": 9.8}, "colour_CIELAB": {"L*": 71, "a*": 7, "b*": -3, "C*": 7}, "sunlight_absorbed_by_an_opaque_piece_percent": 47, "daylight_through_a_10_nm_film_percent": 35, "width_of_hyperbolic_range_eV": 0.0, "absorption_of_a_small_sphere_in_water_um2_per_um3": {"400 to 700 nm": 15, "700 to 1350 nm": 7.7}, "mean_interband_ε2_from_800_to_2500_nm": 24}, "ground_state": {"method": "r²SCAN", "program": "dft", "energy_above_hull_meV_per_atom": 8, "magnetic_order": "none"}, "notes_on_the_results": {"notes": ["The free electrons' plasma energy is 4.28 eV (3.8 across c and 5.1 along c). The plasmon is given for light polarised along c, where the crystal conducts best. That polarisation's ε₁ first rises through zero at 2.18 eV, but with an ε₂ of 9.9 that is too damped to count as a plasmon. The lowest zero that is sharp, or has little loss, is the plasmon at 12.22 eV.", "Up to 8 eV, the mean ε₂ of the transitions between bands has local peaks of 15 at 3.0 eV and 17 at 4.1 eV. For light polarised along c, the ε₂ of the transitions between bands is already over 1 at 0.3 eV, the lowest energy that is looked at, so no onset is given. A clear window, in which it stays under 1 just above the plasmon, is looked for only where the plasmon lies under 5 eV.", "At 633 nm, by axis, ε is 3.0 + 14i across c and −3.8 + 16i along c. Depending on the polarisation, it reflects 45% across c and 55% along c, a contrast of 10 points.", "Between 0.5 and 5 eV, a small sphere of it in water absorbs with its most prominent peak at 3.68 eV, where its cross-section for each volume is 29 μm² per μm³ and ε is 2.2 + 11i for the polarisation that absorbs most. By 5 eV that cross-section has risen further, to 54. The sphere's plasmon needs ε₁ near −3.5 and a small ε₂.", "From 1.11 eV to 2.18 eV, ε₁ is negative for one polarisation and positive for another, and that is the widest of several such stretches. But to count as hyperbolic it has to be larger in size than ε₂ in both, and no such range is 0.05 eV wide. Within that stretch it comes nearest at 1.59 eV, where ε is 3.8 + 13i across c and −4.9 + 18i along c.", "The remaining notes are on the crystal's structure and ground state.", "Another structure of this formula, one built by analogy with a form of LaIrIn, in space group Pnma, lies 7 meV per atom below the crystal."]}, "run_times": {"this_property": ["r²SCAN single point with independent-particle optics (6 atoms, 400 k-points, 85 empty bands): 23 min on 4 vCPUs (AMD EPYC)."]}}